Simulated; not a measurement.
{"formula": "Ni4RhCu3", "space_group": "P2/c", "property": "electric field gradients and quadrupole couplings", "method": {"name": "r²SCAN", "program": "our DFT code", "known_error": "In our tests on 74 crystals, none a known magnet or with a U, 83 quadrupole couplings lay typically 10% from the measured ones, but small ones can be far off, and in four salts with nearly degenerate d orbitals Fe's Mössbauer splittings were mostly 1.6 to 3 times too large."}, "notes": ["The gradients are for atoms at rest. Vzz is the tensor's principal value of largest size. A coupling is the size of eQVzz/h, for the isotope's tabulated quadrupole moment Q (Stone, IAEA, INDC(NDS)-0833, 2021). A site's number counts its element's sites in the structure's order.", "The gradients are those of the magnetic state, whose order, uneven filling of the orbitals or slight distortion can give a site a gradient or an asymmetry that the structure's symmetry forbids. Where it makes a site's atoms differ, the largest is given. An NQR line leaves out the hyperfine field of that order, which would split it.", "The remaining notes are on the crystal's structure and ground state.", "r²SCAN can give a metal moments that are too large, or that the real one lacks, and can choose the wrong order."], "caution": "Some of these results are doubtful; see the notes after them.", "values": {"sites": {"Ni1": {"Vzz_1e21_V_per_m2": 1.93, "asymmetry": 0.35, "isotope": "61Ni", "quadrupole_coupling_size_MHz": 7.56, "highest_NQR_line_MHz": 3.86}, "Ni2": {"Vzz_1e21_V_per_m2": 1.52, "asymmetry": 0.08, "isotope": "61Ni", "quadrupole_coupling_size_MHz": 5.97, "highest_NQR_line_MHz": 2.99}, "Ni3": {"Vzz_1e21_V_per_m2": -1.65, "asymmetry": 0.64, "isotope": "61Ni", "quadrupole_coupling_size_MHz": 6.46, "highest_NQR_line_MHz": 3.44}, "Rh": {"Vzz_1e21_V_per_m2": 1.16, "asymmetry": 0.64}, "Cu1": {"Vzz_1e21_V_per_m2": -1.15, "asymmetry": 0.57, "Vzz_axis": "along a", "isotope": "63Cu", "quadrupole_coupling_size_MHz": 6.13, "highest_NQR_line_MHz": 3.23}, "Cu2": {"Vzz_1e21_V_per_m2": -0.8, "asymmetry": 0.7, "Vzz_axis": "at 75° to its shortest bond (to Ni)", "isotope": "63Cu", "quadrupole_coupling_size_MHz": 4.26, "highest_NQR_line_MHz": 2.3}}}, "structure": {"cell": {"a": 4.355, "b": 5.071, "c": 8.36, "beta": 100.42}, "sites": [["Ni", "2e", 0, 0.1261, 0.25], ["Ni", "2f", 0.5, 0.8828, 0.25], ["Ni", "4g", 0.249, 0.1172, 0.9983], ["Rh", "2e", 0, 0.632, 0.25], ["Cu", "2f", 0.5, 0.3672, 0.25], ["Cu", "4g", 0.2558, 0.3723, 0.5003]], "relaxed_in": "r²SCAN", "starting_structure": "a calculated one from the Alexandria database"}, "ground_state": {"method": "r²SCAN", "program": "our DFT code", "energy_above_hull_meV_per_atom": 55, "magnetic_order": "ferromagnetic"}, "notes_on_the_results": {"notes": ["By Löwdin's projections, Cu1's d orbitals hold 9.74 electrons, and dxy + dx²−y² − (dxz + dyz)/2 − dz² is +0.01, with z along the axis of Vzz; Cu2's d orbitals hold 9.75 electrons, and dxy + dx²−y² − (dxz + dyz)/2 − dz² is +0.01, with z along the axis of Vzz. These counts move charge from anions to cations, so they compare only between sites with like neighbours, and to about 0.03 electron. A positive imbalance makes Vzz more positive, but uneven p orbitals, which aren't counted, often outweigh it.", "The gradient at Ni1, Ni2 and Ni3 is less sure than the known error says. In our repeats of gradients over 0.3 × 10²¹ V/m² that passed our other checks, our DFT code's and VASP's sizes differed by over a quarter at 17 of 48 sites of Ni and 12 of 44 of Ir, against 4% of all others.", "At Ni1, Ni2, Ni3 and Rh, a coarser mesh of k-points may change the gradient by up to a quarter, or by 0.04 × 10²¹ V/m² where it is small."]}, "run_times": {"this_property": ["Our DFT code, r²SCAN single point with electric field gradients, 2 runs (16 atoms, spin-polarised): 3.0 min (504 k-points) and 8.4 min (1,056 k-points) on 16 vCPUs (Intel Xeon).", "Our DFT code, r²SCAN single point (16 atoms, 528 k-points, spin-polarised): 4.9 min on 16 vCPUs (Intel Xeon).", "Together these used 4.4 vCPU-hours."]}}